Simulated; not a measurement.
{"formula": "KIn3Cr2O8(OH)6", "space_group": "R-3m", "property": "lattice thermal conductivity", "of": {"temperature_K": 300}, "method": {"name": "the phonons' Boltzmann equation with three-phonon, four-phonon and isotope scattering, and wave-like tunnelling between branches, on forces from r²SCAN", "program": "The DFT code, phono3py 4.13 and FourPhonon 1.3, with our own scripts for the force constants", "known_error": "In our tests near 300 K, some in PBEsol, crystals that were too anharmonic for this method or had imaginary modes came out at 0.3 to 4 times the measured value."}, "notes": ["The crystal is taken as perfectly ordered, and any mixing of its elements on one kind of site, as in a solid solution, would usually lower the conductivity, and greatly if their masses differ widely.", "An element's sites are numbered in the order in which the structure lists them.", "Wavevectors q are in the reciprocal axes of the conventional cell.", "The remaining notes are on the crystal's structure and ground state.", "In a chromate or an alkali metal's vanadate, the gap in r²SCAN can be too wide, as four were by 15 to 23% in our tests."], "caution": "Some of these results are doubtful; see the notes after them.", "structure": {"cell": {"a": 7.824, "c": 17.673}, "sites": [["K", "3a", 0, 0, 0], ["In", "9d", 0.5, 0, 0.5], ["Cr", "6c", 0, 0, 0.3169], ["O", "6c", 0, 0, 0.4087], ["O", "18h", 0.1139, 0.8861, 0.7157], ["O", "18h", 0.127, 0.873, 0.1327], ["H", "18h", 0.1385, 0.8615, 0.5519]], "relaxed_in": "r²SCAN", "starting_structure": "a calculated one from the Materials Cloud three-dimensional crystals database, as copied in the data set Massive Atomic Diversity"}, "values": {"conductivity_W_per_m_K": null}, "ground_state": {"method": "r²SCAN", "program": "dft", "energy_above_hull_meV_per_atom": 0, "magnetic_order": "none"}, "notes_on_the_results": {"notes": ["The conductivity isn't settled, since the calculation gives its phonons a mean width of 9.6% of their frequencies, which is too wide for the method, whose limit is 8%. That width may be the method's error, since the crystal has stiff bonds, with phonons up to 3617 cm⁻¹, and where such bonds swing, as in a molecular ion, this method can overstate four-phonon scattering. Without four-phonon scattering, whose calculated rates are unsure once they are so high, the mean width would be 3.1%. The fitted force constants give no imaginary phonon.", "The solution itself came to 1.67 W/(m K), as a mean over directions. That and the figures below may be far off, and count as no values. In our tests, crystals that were too anharmonic mostly came out at 0.4 to 0.9 times their measured conductivities, but CuI at 4 times. The force constants were fitted to the forces in 54 randomly displaced supercells, with Born charges found by perturbation theory with r²SCAN.", "By direction, the solution came to 1.87 W/(m K) in the plane of a and b, and 1.26 along c.", "The heat capacity is 2.25 MJ/(m³ K). In displacements as large as classical thermal motion's, the cubic forces are 18% of the harmonic ones. The strongest bonds set that figure, which says little of a loosely held atom. Over all the modes, most of which carry little heat, the phonons' widths are on average 9.6% of their frequencies, and would be 3.1% without four-phonon scattering. Four-phonon collisions make 27% of the scattering of those that carry the heat.", "Half of the heat is carried by phonons below 48 cm⁻¹, and nine tenths below 124, in a spectrum that reaches 3617 and whose widest gap runs from 1052 to 3584. Half is carried by free paths of over 16 nm, in modes that hold 0.58% of the heat capacity. Half is carried by phonons that are faster than 2.3 km/s, and half by those that live longer than 5.3 ps. These medians follow whichever modes still carry the heat, so more scattering can raise them.", "By frequency, in steps of 50 cm⁻¹ from zero, the shares of the heat are 57, 31, 4, 2, 1, 0 and 1%, with 5% above 350. By branch, counted from the lowest at each wavevector, the first 6 carry 22, 28, 29, 2, 3 and 2%, and the other 72 together 14%.", "These are the 8 modes with the largest shares of the heat on this mesh of 225 wavevectors, each with its number of equivalent wavevectors, its frequency, speed and lifetime, and their joint share: branch 2 at q = (1/5, 0, 0), ×6, 28 cm⁻¹, 2.3 km/s, 27 ps, 8.6%; branch 1 at q = (1/5, 0, 0), ×6, 24 cm⁻¹, 2.4 km/s, 17 ps, 6.2%; branch 3 at q = (0, 0, 1/3), ×2, 24 cm⁻¹, 3.6 km/s, 34 ps, 5.4%; branch 2 at q = (1/5, 0, 1/3), ×6, 31 cm⁻¹, 2.1 km/s, 21 ps, 4.6%; branch 3 at q = (1/5, 0, 0), ×6, 49 cm⁻¹, 4.5 km/s, 3.5 ps, 4.4%; branch 3 at q = (1/5, 0, 1/3), ×6, 53 cm⁻¹, 4.1 km/s, 5.2 ps, 4.3%; branch 3 at q = (0, 1/5, 1/3), ×6, 54 cm⁻¹, 4.3 km/s, 4.6 ps, 4.1%; branch 1 at q = (0, 1/5, 1/3), ×6, 28 cm⁻¹, 2.2 km/s, 17 ps, 3.8%. The modes nearest Γ also stand for the longer waves that the mesh misses, so their shares, and those of the lowest frequencies, depend on the mesh. The four-phonon rates are sampled at random, so the lifetime and share of a mode that is scattered mostly that way can be far off.", "It would be 35% higher without four-phonon scattering, the same with one isotope of each element, and the same by relaxation times. Tunnelling between modes gives 29% of it, or 0.48 W/(m K), which is left out of the shares of the heat above. Our own correction for the longest sound waves, which phono3py's mesh samples poorly, gives 14% of the conductivity. In grains of 100 nm, whose walls scatter every phonon, it is 1.41 W/(m K), or 84% as much. That includes 0.48 W/(m K) of tunnelling, which was calculated again with the walls' scattering added to the modes' widths. Of the heat in those grains, tunnelling aside, half is carried below 52 cm⁻¹ and nine tenths below 160, and the lowest three branches carry 74%. With tunnelling, the conductivity within such a grain is 1.61 W/(m K) along a, 1.61 along b and 1.00 along c. Tunnelling isn't calculated again for the mean values without four-phonon scattering and with one isotope of each element, but is held at 0.48 W/(m K).", "By the fitted force constants, the lowest optical mode at Γ is 67 cm⁻¹, with 50% of its kinetic energy on K, 32% on In and 13% on O; and the lowest mode of the waves that double the cell, at q = (1/2, 0, 1/2), is 41 cm⁻¹, moving the atoms mostly perpendicular to c, with 48% of its kinetic energy on In, 30% on O (15% on O2 and 15% on O3) and 19% on K. A mode can be low because its atoms are heavy, so these shares needn't show which atom is held most loosely.", "At 300 K its phonons are strongly damped. Heat then also shifts their frequencies, which is left out, and can change the value by a third or more. The widths and the four-phonon share may be too high, and the conductivity too low, since the crystal has stiff bonds, with phonons up to 3617 cm⁻¹, and where such bonds swing, as in a molecular ion, this method can overstate four-phonon scattering. Hydrogen's zero-point motion is large, and its effect on the force constants is left out. In our test, r²SCAN gave LiH 1.5 times its measured conductivity, and NaH 3 times a pressed pellet's.", "A separate calculation of its harmonic spectrum, by frozen waves, found no imaginary mode at its own wavevectors."]}, "run_times": {"this_property": ["Drawing of randomly displaced supercells: 2 s on 4 vCPUs (AMD EPYC).", "r²SCAN single point, 58 runs: from 6 s (130 atoms, 2 k-points) to 21 s (130 atoms, 4 k-points) on 16 vCPUs (AMD EPYC), summing to 11 min.", "r²SCAN DFPT permittivity and Born charges with their ground state (26 atoms, 4×4×4 k-mesh, further k-points of its own for the field's response): 14 s on 16 vCPUs (AMD EPYC).", "phono3py and FourPhonon, phonon Boltzmann transport with three-phonon scattering and randomly sampled four-phonon processes, after a fit of force constants to given forces (26 atoms, 225 three-phonon q-points): 3.9 min on 16 vCPUs (AMD EPYC).", "Together these used 4.0 vCPU-hours."]}}